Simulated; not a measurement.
{"formula": "Ru2Zn3Sn2", "space_group": "Pnma", "property": "surface energy and work function", "of": {"face": "(1 0 1)", "terminations": ["Sn, with Ru at 0.16 Å and 2 Zn at 0.29 Å beneath it as cut", "Zn, with Zn at 0.55 Å and Zn at 0.95 Å beneath it as cut"]}, "method": {"name": "r²SCAN on a slab", "program": "dft", "known_error": "In our r²SCAN tests, work functions were 0.2 eV too low on average and up to 0.7 (37 faces of 16 crystals), and five elements' mean surface energies within 21% of measurement; compounds' are untested."}, "notes": ["The surface stress is rough: in our test on one face of a metal, it went from 0.8 to 1.9 N/m with the mesh and the thickness.", "The slab's two sides differ, so its energy and stress are their means, and any pair of numbers is in the order of the terminations.", "The slab is bare and stoichiometric. A learned potential (PET-OMat) chose its cut and starting positions, from which r²SCAN relaxed it, with its middle held. A reconstruction may have been missed, and no other thickness was tried.", "The values leave out spin–orbit coupling."], "structure": {"cell": {"a": 8.217, "b": 4.14, "c": 13.746}, "sites": [["Ru", "4c", 0.0416, 0.25, 0.1446], ["Ru", "4c", 0.1497, 0.25, 0.3693], ["Zn", "4c", 0.1576, 0.25, 0.8681], ["Zn", "4c", 0.4118, 0.25, 0.7576], ["Zn", "4c", 0.4634, 0.25, 0.9604], ["Sn", "4c", 0.3451, 0.25, 0.1963], ["Sn", "4c", 0.3539, 0.25, 0.5226]], "relaxed_in": "r²SCAN", "starting_structure": "a measured one from the Crystallography Open Database", "slab": {"atoms": 56, "thickness_A": 14.1, "surface_cell": {"a": 4.14, "b": 16.01, "gamma": 90.0}}}, "values": {"mean_surface_energy_J_per_m2": 1.5, "work_function_eV": [4.44, 4.15], "mean_tensile_surface_stress_averaged_over_directions_N_per_m": 1.0, "outer_atoms_move_out_from_slab_middle_A": [{"Sn": 0.13}, {"Zn": -0.32}]}, "ground_state": {"method": "r²SCAN", "program": "dft", "energy_above_hull_meV_per_atom": 0, "magnetic_order": "none"}, "notes_on_the_results": {"notes": ["The cut breaks 25.6 Zn–Sn (2.95 to 3.44 Å), 9.0 Ru–Zn (2.61 to 2.80 Å), 9.0 Zn–Zn (2.41 to 2.82 Å), 7.5 Ru–Sn (2.59 to 2.72 Å) and 1.5 Ru–Ru (3.21 Å) bonds per nm², for the two new faces together.", "Another cut of this face gives 1.51 J/m², as the mean of its two sides.", "Another cut of this face gives 1.52 J/m²."]}, "run_times": {"this_property": ["The learned potential PET-OMat, first guess at the structure, which DFT may not use (28 atoms): 7 s on 4 vCPUs (Intel Xeon).", "The learned potential PET-OMat, screening and relaxations of candidate slabs, 4 runs: from 67 s (at most 112 atoms, 1 face) to 8.1 min (at most 112 atoms, 13 faces) on 16 vCPUs, summing to 14 min.", "r²SCAN relaxation in a fixed cell, 6 runs (cell with vacuum): from 23 s (28 atoms, 45 k-points, 7 steps) to 7.9 min (56 atoms, 27 k-points, 7 steps) on 16 vCPUs, summing to 17 min.", "r²SCAN single point, 9 runs: from 38 s (28 atoms, 98 k-points, cell with vacuum) to 5.1 min (56 atoms, 56 k-points, cell with vacuum) on 16 vCPUs, summing to 21 min.", "Together these used 14 vCPU-hours.", "These runs were for 6 cuts of its faces together."]}}